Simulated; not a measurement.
{"formula": "YFeSi3", "space_group": "Cmmm", "property": "altermagnetism and spin splitting", "method": {"name": "r²SCAN", "program": "dft", "known_error": "Its classing of a given order agreed with a second analysis for all 137 antiferromagnets in our tests, so it is as sure as the calculated order and structure."}, "notes": ["The remaining notes are on the crystal's structure and ground state.", "r²SCAN puts the magnetic metals Cr, Fe and Co too low in energy beside many of their compounds, so one that has been made can seem unstable, most of all where that element is among its competing phases.", "r²SCAN can give a metal moments that are too large, or that the real one lacks, and can choose the wrong order."], "caution": "The crystal's structure or ground state is in some doubt; see the notes after the results.", "values": {"is_altermagnet": false, "largest_spin_moment_within_a_sphere_μB": 1.33}, "structure": {"cell": {"a": 3.979, "b": 21.011, "c": 4.012}, "sites": [["Y", "4i", 0, 0.1695, 0], ["Fe", "4j", 0, 0.3926, 0.5], ["Si", "4i", 0, 0.4429, 0], ["Si", "4j", 0, 0.0573, 0.5], ["Si", "4j", 0, 0.2846, 0.5]], "relaxed_in": "r²SCAN", "starting_structure": "a calculated one from the Open Quantum Materials Database"}, "ground_state": {"method": "r²SCAN", "program": "dft", "energy_above_hull_meV_per_atom": 80, "magnetic_order": "antiferromagnetic"}, "notes_on_the_results": {"notes": ["In the calculated order, spins are parallel out to 3.98 Å, and opposed in all of the Fe–Fe pairs at 4.01 Å and in all at 4.51 Å. The real crystal's pattern can be another.", "It isn't an altermagnet, since a translation takes one spin's atoms to the other's, which makes the two spins' bands the same at every k-point. None of the orders that were searched is one.", "The remaining notes are on the crystal's structure and ground state.", "Another structure of this formula, one from Alexandria in space group I4mm, lies 28 meV per atom below the crystal.", "Against the structure on which the magnetic orders were first compared, the lowest one's relaxation strains the crystal by up to 1.1%."]}}